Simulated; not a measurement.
{"formula": "CeRu2Si2", "space_group": "I4/mmm", "property": "the elastic constants, and the bulk, shear and Young's moduli", "method": {"name": "small strains, starting from the crystal as relaxed in AM05", "program": "VASP 6.6.1", "run_in": "AM05", "as_run": ["VASP strained the relaxed crystal, in AM05."], "in_general": "The cell is strained slightly along each independent direction, its atoms are relaxed, and the elastic constants are read from the stresses, in the ground state's own method and magnetic order. The moduli are Hill's means for a dense polycrystal at 0 K. They say how a perfect crystal gives at first, and nothing of when it yields or breaks. Our DFT code, VASP or ABINIT gives the forces and stresses, and our own scripts fit the constants to them. Outside our DFT code they also relax the atoms, and they correct VASP's stress for its cutoff."}, "notes": ["VASP strained the relaxed crystal, in AM05."], "structure": {"cell": {"a": 4.148, "c": 9.588}, "sites": [["Ce", "2a", 0, 0, 0], ["Ru", "4d", 0, 0.5, 0.25], ["Si", "4e", 0, 0, 0.3689]], "relaxed_in": "AM05", "starting_structure": "a measured one from the Crystallography Open Database"}, "values": {"bulk_modulus_in_GPa": 164, "shear_modulus_in_GPa": 79, "Young's_modulus_in_GPa": 205}, "notes_on_the_results": {"notes": ["Elastic constants in GPa (atoms relaxed under strains of about 2%, x along a and y in the plane of a and b): C₁₁ = 261, C₁₂ = 159, C₁₃ = 100, C₃₃ = 247, C₄₄ = 76.6, C₆₆ = 123.", "A polycrystal, by Hill's mean: bulk modulus 164 GPa, shear modulus 79.3 GPa, Young's modulus 205 GPa, Poisson's ratio 0.29."]}, "run_times": {"this_calculation": ["The learned potential PET-OMat, finite-difference Hessian to precondition DFT's relaxation, 4 runs (5 atoms): 11 to 13 s each on 4 vCPUs (AMD EPYC), summing to 48 s.", "VASP, AM05 relaxation in a fixed cell for the elastic constants, 4 runs (5 atoms, 16×16×16 k-mesh): from 13 min (2 steps) to 50 min (3 steps) on 16 vCPUs, summing to 2.2 h.", "Together these used 35 vCPU-hours."]}}